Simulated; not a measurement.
{"material": "amorphous Si₀.₆Mg₀.₄O₁.₁₆N₀.₂₉ on monolayer MoS₂", "family": "amorphous insulators on monolayer channels", "design": {"channel": "MoS2", "host": "Si", "guest": "Mg", "share": 0.4, "nitrogen": 0.2}, "what": "one periodic stack of amorphous Si₀.₆Mg₀.₄O₁.₁₆N₀.₂₉ and monolayer MoS₂, with two interfaces", "formula": "Mg22Mo12H8N16O68S24Si33", "method": "A stack is periodic, with one perfect trigonal prismatic sheet of 12 formula units between the two faces of a film of the insulator. The film was melted and quenched alone by the learned potential PET-MAD, with every mass set to 25 u, and four hydrogens on each face, which extra anions balance (two H₂O in an oxide). Restraints kept it within 21 Å, the anions apart, and each hydrogen on an anion near its face. That potential, with D3's dispersion, laid the sheet on the film and set the stack's height. Then r²SCAN+rVV10 relaxed its atoms for up to about eight steps at Γ, and r²SCAN at one other k-point lined up the sheet and the film's middle by the potentials at their atoms. The insulator's edges are medians over 6 cells of the glass alone, which PET-MAD quenched and r²SCAN relaxed. They are from PBE0 with 1/ε∞ of exact exchange, in one snapshot of PET-MAD's zero-point and 300 K vibrations. The sheet is cut from the 2H crystal, as r²SCAN+rVV10 relaxes that. Its edges are the free sheet's in HSE06, each moved as spin–orbit coupling moves r²SCAN's. The code is our DFT code, but for the crystal, the spin–orbit shifts and the glass's ε∞, which are VASP's.", "check_against_measurements": {"summary": "This method failed its check, against 20 barriers for holes by photoemission on MoS₂ and WS₂ of one or more layers. A change of insulator was 1.31 eV off (root mean square), where 0.5 was allowed and predicting no change gives 1.28. The values were 1.0 eV off, and the worst, one each of TiO₂ and ZnO, 2.5 eV. Three changes of channel on silica were 0.95 eV off, against 0.57. Six conduction edges by internal photoemission were from 0.4 eV too low to 1.4 eV too high. These figures are from before hydrogen was tethered to the anions in the melt. The channel's gap, which the barrier for electrons subtracts, is unchecked, as are the density, the permittivity and the bonds.", "properties": {}}, "caveats": ["The barriers rest on the dipoles of the film's faces, which the potential and the assumed amount of hydrogen set, and the standard errors leave that out. The potential feels no long-range field, and nothing keeps a film unpolarised. So a stack's barriers are for the film's middle, between faces whose own can differ by 2 eV. An insulator that is grown on a sheet may meet it quite differently, and its screening of the sheet's gap isn't included.", "A stack has a gap if r²SCAN gives it over 0.3 eV at its one k-point. The others are averaged in, and the mean is unsound if they are the majority.", "By our own rule, a cell is partly crystallised if its cations' strongest Bragg peak is over half a perfect crystal's. Glassy ones have 0.15 to 0.4 of it, and some lie between.", "The hybrid's gaps of these glasses can miss those of real films by about 2 eV either way. Silica's is 9.9 eV against a measured 8.9 (Afanas'ev and Stesmans, 2000).", "The quick quench leaves defects in some films, such as molecules of water, or silicon with under four anions."], "against_photoemission": "This very pair wasn't compared. In the check's SiO₂ on monolayer MoS₂, the insulator's conduction edge over the channel's valence edge is 1.41 eV above one group's measured value. In the check's SiO₂ on multilayer MoS₂, the insulator's conduction edge over the channel's valence edge is 0.97 eV above one group's measured value. Nitrogen moves the valence edge, and this design may miss by another amount.", "this_stack": {"electron_barrier_ev": 2.746, "hole_barrier_ev": 1.596, "r2scan_gap_at_one_k_point_ev": 1.148}, "mean_of_all_stacks": {"electron_barrier_ev": 2.401, "hole_barrier_ev": 1.954, "percent_with_a_gap": 93.75}, "partly_crystallised": false, "strongest_bragg_peak_of_the_cations": 0.268, "closest_pair_across_without_hydrogen": {"atoms": "S–Mg", "angstrom": 2.6}, "hydrogens_on_no_anion": 0, "oxygens_with_two_or_more_hydrogens": 0, "silicons_with_under_four_anions": 0, "quench_ps": 14.7, "structure_from_learned_potential": {"lattice_angstrom": [[11.0, 0.0, 0.0], [-5.5, 9.526, 0.0], [0.0, 0.0, 25.378]], "sites_fractional": [["Mo", 0.1328, 0.6564, 0.0568], ["S", 0.7987, 0.3231, 0.9955], ["S", 0.7991, 0.3228, 0.1174], ["Mo", 0.2984, 0.9886, 0.0565], ["S", 0.966, 0.6559, 0.9956], ["S", 0.967, 0.6567, 0.1181], ["Mo", 0.1302, 0.1542, 0.0554], ["S", 0.799, 0.8227, 0.996], ["S", 0.8001, 0.8241, 0.1186], ["Mo", 0.2985, 0.4891, 0.0568], ["S", 0.9638, 0.1559, 0.9948], ["S", 0.9661, 0.1572, 0.1179], ["Mo", 0.4649, 0.8229, 0.0573], ["S", 0.1327, 0.4899, 0.9954], ["S", 0.1322, 0.4898, 0.118], ["Mo", 0.4636, 0.3206, 0.0568], ["S", 0.1315, 0.9872, 0.9949], ["S", 0.1324, 0.9899, 0.1175], ["Mo", 0.6328, 0.6577, 0.0576], ["S", 0.2987, 0.3232, 0.9952], ["S", 0.294, 0.3184, 0.1165], ["Mo", 0.7991, 0.9901, 0.057], ["S", 0.4669, 0.6569, 0.9959], ["S", 0.465, 0.6567, 0.1184], ["Mo", 0.6317, 0.1567, 0.057], ["S", 0.2991, 0.8222, 0.9956], ["S", 0.2987, 0.8232, 0.1181], ["Mo", 0.801, 0.4895, 0.057], ["S", 0.4652, 0.1555, 0.9955], ["S", 0.464, 0.155, 0.1181], ["Mo", 0.9659, 0.8223, 0.0569], ["S", 0.6334, 0.4906, 0.9964], ["S", 0.6326, 0.4885, 0.1176], ["Mo", 0.9653, 0.3229, 0.0565], ["S", 0.631, 0.99, 0.9968], ["S", 0.6321, 0.9902, 0.1184], ["O", 0.0004, 0.8302, 0.6595], ["O", 0.4588, 0.3461, 0.8857], ["O", 0.3326, 0.964, 0.64], ["N", 0.8559, 0.3118, 0.2486], ["Mg", 0.588, 0.5509, 0.5295], ["Si", 0.3091, 0.4261, 0.2551], ["Si", 0.399, 0.6542, 0.3306], ["O", 0.4156, 0.4027, 0.428], ["Si", 0.4436, 0.3933, 0.6342], ["N", 0.7106, 0.2173, 0.7626], ["O", 0.4127, 0.4428, 0.2095], ["Mg", 0.2082, 0.1392, 0.5308], ["Mg", 0.601, 0.2789, 0.7213], ["O", 0.5982, 0.4744, 0.3534], ["N", 0.9331, 0.8465, 0.4548], ["O", 0.9983, 0.3625, 0.7651], ["Mg", 0.789, 0.8206, 0.7922], ["O", 0.7043, 0.2513, 0.3688], ["O", 0.857, 0.2196, 0.8487], ["Si", 0.4654, 0.337, 0.3215], ["O", 0.0753, 0.4379, 0.6658], ["Si", 0.348, 0.8896, 0.4502], ["N", 0.3771, 0.1345, 0.558], ["Si", 0.7267, 0.9042, 0.5712], ["O", 0.2015, 0.8926, 0.4565], ["O", 0.4504, 0.9671, 0.5023], ["N", 0.3173, 0.7247, 0.4496], ["Si", 0.8982, 0.7688, 0.2852], ["O", 0.9471, 0.7345, 0.343], ["O", 0.2424, 0.5825, 0.3556], ["Mg", 0.1615, 0.3012, 0.3664], ["O", 0.7439, 0.6696, 0.6725], ["O", 0.0631, 0.6318, 0.3938], ["N", 0.1743, 0.3062, 0.5274], ["Si", 0.6329, 0.5699, 0.7191], ["O", 0.2708, 0.8782, 0.7676], ["N", 0.6613, 0.2263, 0.5441], ["O", 0.7141, 0.4873, 0.7433], ["O", 0.9351, 0.0206, 0.8285], ["Mg", 0.8727, 0.2217, 0.3911], ["Mg", 0.0178, 0.0786, 0.7575], ["Mg", 0.1476, 0.8644, 0.6095], ["O", 0.3391, 0.4459, 0.6126], ["O", 0.6124, 0.6559, 0.7666], ["Si", 0.0626, 0.3059, 0.4824], ["O", 0.4073, 0.2076, 0.3649], ["O", 0.9869, 0.659, 0.4988], ["Si", 0.8122, 0.0561, 0.8403], ["O", 0.3229, 0.0928, 0.8388], ["Mg", 0.6103, 0.8917, 0.3883], ["Si", 0.186, 0.5901, 0.4175], ["O", 0.1211, 0.2476, 0.7143], ["O", 0.7929, 0.0565, 0.5417], ["N", 0.6816, 0.6111, 0.449], ["Si", 0.3851, 0.2388, 0.4264], ["Si", 0.0929, 0.7243, 0.3384], ["Si", 0.3197, 0.2384, 0.852], ["O", 0.659, 0.8467, 0.4545], ["O", 0.0092, 0.3162, 0.3275], ["O", 0.553, 0.3253, 0.2726], ["Mg", 0.4705, 0.8947, 0.6371], ["O", 0.9758, 0.163, 0.4473], ["O", 0.8165, 0.914, 0.6228], ["Si", 0.1781, 0.5879, 0.6357], ["O", 0.5686, 0.9551, 0.7048], ["Si", 0.4091, 0.1301, 0.624], ["N", 0.5749, 0.4298, 0.5898], ["Si", 0.0142, 0.3055, 0.7073], ["Mg", 0.5919, 0.4634, 0.2186], ["N", 0.5105, 0.2161, 0.4572], ["O", 0.7798, 0.032, 0.3541], ["O", 0.3526, 0.5941, 0.2712], ["Mg", 0.0702, 0.822, 0.7412], ["O", 0.8714, 0.9101, 0.7243], ["O", 0.3231, 0.6278, 0.7785], ["Si", 0.6005, 0.1626, 0.4162], ["O", 0.039, 0.0798, 0.3502], ["O", 0.417, 0.1586, 0.7424], ["Mg", 0.9087, 0.6058, 0.6555], ["O", 0.7215, 0.9898, 0.7852], ["Mg", 0.9891, 0.5224, 0.5513], ["Si", 0.7602, 0.784, 0.47], ["O", 0.0342, 0.879, 0.2516], ["Si", 0.8923, 0.0147, 0.3185], ["O", 0.8671, 0.4636, 0.8179], ["Si", 0.4144, 0.9442, 0.3349], ["Si", 0.7753, 0.1848, 0.5169], ["O", 0.4915, 0.0531, 0.2907], ["Si", 0.6645, 0.337, 0.597], ["O", 0.4645, 0.822, 0.328], ["O", 0.3183, 0.7037, 0.6645], ["O", 0.0864, 0.6613, 0.6162], ["O", 0.1366, 0.3661, 0.2408], ["O", 0.2434, 0.8668, 0.3419], ["O", 0.9001, 0.7239, 0.7955], ["O", 0.092, 0.9226, 0.5455], ["O", 0.7358, 0.7785, 0.5358], ["N", 0.4731, 0.9901, 0.3999], ["O", 0.8591, 0.1591, 0.6973], ["N", 0.326, 0.3607, 0.3125], ["O", 0.1939, 0.5427, 0.5735], ["O", 0.2295, 0.1483, 0.4488], ["O", 0.1793, 0.1941, 0.8871], ["O", 0.9344, 0.324, 0.516], ["O", 0.5623, 0.8509, 0.579], ["O", 0.323, 0.3227, 0.7991], ["O", 0.7202, 0.9514, 0.8877], ["Mg", 0.4741, 0.7658, 0.506], ["O", 0.814, 0.8468, 0.3023], ["Si", 0.9698, 0.2595, 0.2654], ["O", 0.8304, 0.4535, 0.6031], ["O", 0.5097, 0.6467, 0.3719], ["Mg", 0.3775, 0.7968, 0.7378], ["Si", 0.303, 0.0366, 0.7781], ["Si", 0.7083, 0.0793, 0.7334], ["Mg", 0.6635, 0.2299, 0.2899], ["Si", 0.8699, 0.5737, 0.7746], ["Si", 0.5545, 0.5388, 0.4026], ["O", 0.9813, 0.6149, 0.7267], ["N", 0.8017, 0.6175, 0.2453], ["Mg", 0.2988, 0.2437, 0.7236], ["Si", 0.8525, 0.3148, 0.7988], ["Si", 0.055, 0.8294, 0.4928], ["Mg", 0.1211, 0.5106, 0.2876], ["Mg", 0.0385, 0.0357, 0.4229], ["Mg", 0.4064, 0.5133, 0.7738], ["O", 0.7207, 0.1504, 0.4542], ["Si", 0.4944, 0.1363, 0.5182], ["O", 0.923, 0.0958, 0.2618], ["Mg", 0.8842, 0.6415, 0.4245], ["O", 0.4218, 0.5719, 0.5225], ["N", 0.1134, 0.4236, 0.4335], ["N", 0.4765, 0.4458, 0.6986], ["O", 0.1576, 0.0262, 0.7549], ["Si", 0.2825, 0.4614, 0.5555], ["N", 0.5788, 0.2179, 0.645], ["O", 0.0787, 0.6521, 0.2834], ["O", 0.3293, 0.2175, 0.6454], ["Si", 0.8598, 0.841, 0.6686], ["H", 0.8411, 0.3139, 0.2091], ["H", 0.8512, 0.6518, 0.2096], ["H", 0.0968, 0.8474, 0.2395], ["H", 0.8346, 0.5489, 0.2567], ["H", 0.2246, 0.5808, 0.787], ["H", 0.4859, 0.3067, 0.914], ["H", 0.0912, 0.1222, 0.8717], ["H", 0.6468, 0.961, 0.9043]]}, "structure_after_r2scan": {"lattice_angstrom": [[11.0, 0.0, 0.0], [-5.5, 9.526, 0.0], [0.0, 0.0, 25.378]], "sites_fractional": [["Mo", 0.1105, 0.6556, 0.0565], ["S", 0.7762, 0.3219, 0.9946], ["S", 0.7771, 0.3225, 0.1174], ["Mo", 0.276, 0.9886, 0.0565], ["S", 0.9441, 0.656, 0.9947], ["S", 0.9446, 0.6562, 0.1179], ["Mo", 0.1091, 0.155, 0.0551], ["S", 0.7761, 0.8221, 0.9954], ["S", 0.7779, 0.8239, 0.1187], ["Mo", 0.2768, 0.4885, 0.0567], ["S", 0.9419, 0.1549, 0.9941], ["S", 0.9442, 0.1563, 0.1176], ["Mo", 0.4427, 0.822, 0.0573], ["S", 0.1108, 0.4891, 0.9948], ["S", 0.1097, 0.4885, 0.118], ["Mo", 0.4416, 0.3213, 0.0568], ["S", 0.1095, 0.9875, 0.9943], ["S", 0.1097, 0.9898, 0.1176], ["Mo", 0.6102, 0.657, 0.0575], ["S", 0.2773, 0.3233, 0.9947], ["S", 0.2723, 0.3185, 0.117], ["Mo", 0.7766, 0.9893, 0.0567], ["S", 0.4442, 0.6562, 0.9955], ["S", 0.4423, 0.6553, 0.1187], ["Mo", 0.6092, 0.156, 0.0569], ["S", 0.2771, 0.8222, 0.9952], ["S", 0.2758, 0.8222, 0.1184], ["Mo", 0.7785, 0.4895, 0.0562], ["S", 0.4426, 0.1556, 0.9952], ["S", 0.4419, 0.155, 0.1184], ["Mo", 0.9433, 0.8223, 0.0566], ["S", 0.6103, 0.4902, 0.996], ["S", 0.6121, 0.4882, 0.1176], ["Mo", 0.9435, 0.3221, 0.056], ["S", 0.6083, 0.9889, 0.9961], ["S", 0.6101, 0.9897, 0.1186], ["O", 0.0051, 0.8304, 0.6593], ["O", 0.4561, 0.344, 0.8895], ["O", 0.3378, 0.9644, 0.6404], ["N", 0.861, 0.3131, 0.2483], ["Mg", 0.5948, 0.5528, 0.5303], ["Si", 0.3127, 0.426, 0.2539], ["Si", 0.404, 0.6526, 0.3301], ["O", 0.4191, 0.4017, 0.4265], ["Si", 0.4499, 0.3946, 0.6347], ["N", 0.7167, 0.2181, 0.7626], ["O", 0.4156, 0.4429, 0.2077], ["Mg", 0.2139, 0.1388, 0.5306], ["Mg", 0.6073, 0.2799, 0.7212], ["O", 0.603, 0.4741, 0.3528], ["N", 0.9382, 0.8453, 0.4544], ["O", 0.0049, 0.3629, 0.7649], ["Mg", 0.7943, 0.8209, 0.7928], ["O", 0.7102, 0.2521, 0.3686], ["O", 0.864, 0.2224, 0.8487], ["Si", 0.4696, 0.3365, 0.3212], ["O", 0.0805, 0.4378, 0.6653], ["Si", 0.3534, 0.8894, 0.4495], ["N", 0.3828, 0.1337, 0.5581], ["Si", 0.7322, 0.9042, 0.5712], ["O", 0.2063, 0.8909, 0.456], ["O", 0.4562, 0.967, 0.5015], ["N", 0.3245, 0.7251, 0.4484], ["Si", 0.9031, 0.7687, 0.2851], ["O", 0.9547, 0.7373, 0.3427], ["O", 0.2476, 0.5804, 0.3551], ["Mg", 0.169, 0.3041, 0.3666], ["O", 0.7482, 0.6713, 0.6731], ["O", 0.0689, 0.6308, 0.3934], ["N", 0.1801, 0.3068, 0.5276], ["Si", 0.6382, 0.571, 0.7197], ["O", 0.2777, 0.8797, 0.7687], ["N", 0.6668, 0.2261, 0.5439], ["O", 0.7205, 0.4891, 0.7433], ["O", 0.9397, 0.021, 0.8302], ["Mg", 0.8792, 0.2216, 0.3914], ["Mg", 0.0237, 0.081, 0.7586], ["Mg", 0.153, 0.8647, 0.6092], ["O", 0.345, 0.4467, 0.6129], ["O", 0.6177, 0.6559, 0.7677], ["Si", 0.0683, 0.3055, 0.4824], ["O", 0.4119, 0.2074, 0.3643], ["O", 0.9918, 0.6579, 0.4988], ["Si", 0.8176, 0.0585, 0.8409], ["O", 0.3304, 0.095, 0.8399], ["Mg", 0.6147, 0.8901, 0.388], ["Si", 0.1919, 0.5891, 0.4171], ["O", 0.1277, 0.2481, 0.7141], ["O", 0.7992, 0.0568, 0.5417], ["N", 0.6859, 0.6103, 0.4491], ["Si", 0.3908, 0.2383, 0.4261], ["Si", 0.0991, 0.7247, 0.3385], ["Si", 0.3214, 0.2374, 0.8531], ["O", 0.6649, 0.8466, 0.4542], ["O", 0.0149, 0.3158, 0.3269], ["O", 0.5568, 0.3244, 0.272], ["Mg", 0.4769, 0.8959, 0.6373], ["O", 0.9808, 0.1621, 0.4476], ["O", 0.8211, 0.9149, 0.6233], ["Si", 0.1849, 0.5885, 0.6357], ["O", 0.5752, 0.9547, 0.7053], ["Si", 0.4153, 0.1304, 0.6241], ["N", 0.5808, 0.4299, 0.5903], ["Si", 0.0206, 0.3057, 0.707], ["Mg", 0.595, 0.466, 0.2197], ["N", 0.5167, 0.2164, 0.4568], ["O", 0.784, 0.0321, 0.3537], ["O", 0.3568, 0.5938, 0.2703], ["Mg", 0.0769, 0.8238, 0.7418], ["O", 0.8788, 0.9113, 0.7251], ["O", 0.3324, 0.6315, 0.7803], ["Si", 0.6064, 0.1625, 0.416], ["O", 0.0432, 0.0789, 0.3498], ["O", 0.4236, 0.1606, 0.7434], ["Mg", 0.9144, 0.6053, 0.6557], ["O", 0.7281, 0.9912, 0.7858], ["Mg", 0.9948, 0.5222, 0.5516], ["Si", 0.7659, 0.7839, 0.4698], ["O", 0.0347, 0.8767, 0.2491], ["Si", 0.8965, 0.0147, 0.3181], ["O", 0.8739, 0.4648, 0.8179], ["Si", 0.4201, 0.9438, 0.3344], ["Si", 0.7811, 0.1848, 0.5169], ["O", 0.4973, 0.0514, 0.2897], ["Si", 0.6705, 0.3371, 0.597], ["O", 0.4683, 0.8203, 0.3277], ["O", 0.3248, 0.7037, 0.6651], ["O", 0.0928, 0.6617, 0.6165], ["O", 0.1404, 0.3653, 0.2396], ["O", 0.2493, 0.8675, 0.3416], ["O", 0.9058, 0.7246, 0.7962], ["O", 0.0969, 0.9219, 0.545], ["O", 0.7422, 0.779, 0.5358], ["N", 0.4792, 0.9904, 0.3992], ["O", 0.8652, 0.159, 0.6974], ["N", 0.331, 0.3611, 0.3112], ["O", 0.2019, 0.5453, 0.5733], ["O", 0.2356, 0.1475, 0.4488], ["O", 0.1805, 0.1904, 0.8882], ["O", 0.9399, 0.3247, 0.5156], ["O", 0.5675, 0.8501, 0.5788], ["O", 0.3243, 0.3217, 0.8004], ["O", 0.7238, 0.9583, 0.8893], ["Mg", 0.4795, 0.7654, 0.5058], ["O", 0.8184, 0.8465, 0.3019], ["Si", 0.9746, 0.26, 0.265], ["O", 0.8365, 0.4532, 0.6033], ["O", 0.5159, 0.6469, 0.3714], ["Mg", 0.3842, 0.7981, 0.7383], ["Si", 0.3095, 0.0381, 0.779], ["Si", 0.7146, 0.0801, 0.7335], ["Mg", 0.668, 0.2291, 0.2901], ["Si", 0.8762, 0.5751, 0.7748], ["Si", 0.5598, 0.5382, 0.4025], ["O", 0.9881, 0.6168, 0.727], ["N", 0.8048, 0.6128, 0.2476], ["Mg", 0.3045, 0.2438, 0.7237], ["Si", 0.8593, 0.3162, 0.7983], ["Si", 0.0598, 0.8287, 0.4924], ["Mg", 0.1261, 0.5111, 0.2872], ["Mg", 0.0442, 0.0361, 0.4227], ["Mg", 0.4112, 0.5129, 0.7745], ["O", 0.7261, 0.15, 0.4541], ["Si", 0.4998, 0.1357, 0.518], ["O", 0.9271, 0.096, 0.2613], ["Mg", 0.8889, 0.6393, 0.4255], ["O", 0.4278, 0.5718, 0.5225], ["N", 0.1188, 0.4218, 0.4326], ["N", 0.4816, 0.447, 0.6992], ["O", 0.1636, 0.0278, 0.7563], ["Si", 0.2888, 0.4617, 0.5557], ["N", 0.5848, 0.2175, 0.6449], ["O", 0.0847, 0.6534, 0.2831], ["O", 0.3369, 0.2187, 0.6457], ["Si", 0.8652, 0.842, 0.6691], ["H", 0.8455, 0.3157, 0.2089], ["H", 0.8626, 0.6366, 0.2136], ["H", 0.1028, 0.8499, 0.2395], ["H", 0.8235, 0.5388, 0.2645], ["H", 0.2353, 0.587, 0.7907], ["H", 0.5103, 0.3055, 0.9038], ["H", 0.0926, 0.1208, 0.8717], ["H", 0.6444, 0.9652, 0.9012]]}, "definitions": "The barrier for holes is the channel's valence edge less the insulator's, and that for electrons is the insulator's conduction edge less the channel's. By our own rule, the glass's valence edge passes over one filled level for every 20 anions, which in oxides usually puts it 0.2 to 0.7 eV under the highest, and with nitrogen can put it further. Its conduction edge passes over up to as many empty levels that are spread over fewer than ten atoms.", "run_times": ["r²SCAN and HSE06 on the channel in our DFT code, 2 runs (3 to 12 atoms): 8 to 30 s each on 16 vCPUs (AMD EPYC, Intel Xeon).", "melt, quench and vibrations of the glass with PET-MAD, 6 runs (123 atoms): 1,501 to 3,233 s each on 4 vCPUs (AMD EPYC, Intel Xeon).", "r²SCAN relaxation of the glass in our DFT code, 6 runs (123 atoms): 155 to 397 s each on 16 vCPUs (AMD EPYC).", "levels of the glass in our DFT code, once with HSE06 and twice with dielectric-dependent PBE0, 6 runs (123 atoms): 202 to 464 s each on 16 vCPUs (AMD EPYC, Intel Xeon).", "melt and quench of the film with PET-MAD, 16 runs (147 atoms): 1,793 to 3,289 s each on 4 vCPUs (AMD EPYC).", "relaxation of the sheet on the film with PET-MAD and D3, 16 runs (183 atoms): 281 to 865 s each on 4 vCPUs (AMD EPYC, Intel Xeon).", "r²SCAN+rVV10 relaxation of the stack in our DFT code, 16 runs (183 atoms): 48 to 114 s each on 16 vCPUs (AMD EPYC)."]}